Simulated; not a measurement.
{"property": "adsorption energy", "adsorbate": "HCOOH", "adsorbate_name": "formic acid", "adsorbate_formula": "CH2O2", "surface": "bare monoclinic HfO₂(-111)", "series": ["Adsorption of the carboxylic acids, RCOOH, on bare monoclinic HfO₂(-111), changing the group R", "Adsorption of HCOOH on bare oxides, changing the oxide", "Adsorption of HCOOH on monoclinic HfO₂(-111), changing how the surface is ended"], "definition": "The energy of the slab with one adsorbate, less those of the relaxed clean slab and the free adsorbate, so that a negative one means binding. It has no zero-point, thermal or spin–orbit term.", "method": "Plane-wave PAW DFT, with a dipole correction and Gaussian smearing of 0.01 eV, extrapolated to none. r²SCAN+rVV10 relaxed the slabs at a cutoff of 570 eV with the Γ point. rev-vdW-DF2, RPBE-D3, HSE06-D3 and ωB97M-V are self-consistent single points on those structures, at 510 eV (570 for ωB97M-V). D3 is the dftd3 library's, with zero damping for RPBE and Becke–Johnson damping for HSE06. The free adsorbate is in a box, at Γ. The DFT code's cutoffs are the middle of a smooth edge, and its single points have its search for lower electronic states. The slab's runs have no spin, and that with the adsorbate was tested for a magnetic state.", "slab": "The slab was cut from the bulk crystal, with 3 trilayers, of which the lowest is held. Its back is bare and relaxed. Its cell has 72 O and 36 Hf, and one adsorbate on one side, which is 0.76 per nm².", "search": "The learned potential PET-MAD with D3 proposed poses from 80 starts and 48 further moves, and a second search proposed other sites for a product. DFT took a few steps in 12 trials, and went on to relax 5. The search was for the whole molecule, and didn't look for its reactions, whose products may lie much lower. Starts were put in contact, so a barrier may lie between the gas and a structure here.", "known_errors": "Against 25 measured energies of small molecules on bare MgO, TiO₂ and ZnO, r²SCAN+rVV10 passed our check. It missed them by 0.12 eV on average (20% of their mean), always binding too strongly, and changes between like cases by 0.08 eV (23%). The other methods' errors in the energies were 9% in rev-vdW-DF2, 17% in RPBE-D3, 24% in HSE06-D3 and 19% in ωB97M-V. In 76 adsorptions of molecules on silicon and, less often, its oxide and nitride, mostly weak ones, the mean differences from our values corrected to CCSD(T) were 8% (0.05 eV) for r²SCAN+rVV10, 10% for rev-vdW-DF2, 12% for ωB97M-V, 15% for RPBE-D3 and 17% for HSE06-D3. In 70 random cases, two searches that were at least as thorough as this one differed by over 0.05 eV in five (by up to 1.2 eV, or about 50%), and in a sixth only one of them found a minimum with the molecule whole. So a lower structure is missed in a few per cent or more. In 25 cases, 1.3 to 2 times the area moved the energy by 0.02 eV on average (1%), and 0.19 at most. In 27 cases on nine crystalline faces, a slab half as thick again moved it by 0.01 eV on average (1%) and 0.08 at most, but on rutile TiO₂(110) the thickness moved it by up to 0.3 eV (12%).", "adsorption_energy_eV": {"r²SCAN+rVV10": -1.74, "rev-vdW-DF2": -1.38, "RPBE-D3": -0.91, "HSE06-D3": -1.66, "ωB97M-V": -1.79}, "agreement": "The 5 functionals agree on the sign. They span 0.88 eV, or 51% of r²SCAN+rVV10's value.", "lower_product_from_another_start": {"about": "So in r²SCAN+rVV10 the whole adsorbate is at best metastable. The barrier to this wasn't calculated and may be high, and other products may lie lower.", "binding": "It is split into CHO2 (bonded to the surface's Hf) and H (bonded to the surface's O). Within the adsorbate 1 O–H bond opened.", "energy_from_the_same_zero_eV": {"r²SCAN+rVV10": -2.93, "rev-vdW-DF2": -2.54, "RPBE-D3": -2.24, "HSE06-D3": -2.82, "ωB97M-V": -3.0}}, "log10_of_the_desorption_rate_per_s": {"about": "Only an estimate, which takes the binding energy for the barrier. Its prefactor of 1e16 per second is assumed, and could be off by two or three powers of ten. Each 0.1 eV of error in the energy is about another, and r²SCAN+rVV10 mostly binds too strongly, so the true rate is probably higher, and may lie outside the range. A reaction may come first.", "150 °C": {"r²SCAN+rVV10": -5, "range_over_the_functionals": [-5, 5]}, "300 °C": {"r²SCAN+rVV10": 1, "range_over_the_functionals": [0, 8]}}, "in_r²SCAN+rVV10": {"geometry": {"about": "A bond here is a distance within 0.4 Å of the sum of two covalent radii, or 0.3 Å with H.", "binding": "2 of its O are each bonded to 1 Hf of the surface; its C is bonded to 1 O of the surface.", "bonds_to_the_surface": {"adsorbate O (which had bonds to 1 C) to surface Hf (which had bonds to 6 O)": {"ang": [2.11], "bond_index_ICOBI": [0.6]}, "adsorbate O (which had bonds to 1 C and 1 H) to surface Hf (which had bonds to 6 O)": {"ang": [2.28], "bond_index_ICOBI": [0.37]}, "adsorbate C (which had bonds to 1 H and 2 O) to surface O (which had bonds to 2 Hf)": {"ang": [1.39], "bond_index_ICOBI": [0.94]}}, "height_of_its_lowest_O_over_the_outermost_O_ang": 0.61, "its_most_changed_bonds_free_and_adsorbed_ang": {"C–O": [[1.343, 1.535], [1.197, 1.321]], "O–H": [[0.97, 0.964]], "C–H": [[1.098, 1.095]]}, "largest_move_in_the_slab_but_for_H_ang": {"O": 0.52}, "shortest_distance_to_its_periodic_images_ang": 9.62}, "parts_of_the_energy_eV": {"straining_the_slab": 1.64, "straining_the_adsorbate": 2.55, "joining_the_two_in_those_shapes": -5.93}, "rVV10's_term_within_the_whole_eV": -0.31, "bader_charges_e": {"net_on_the_adsorbate's_atoms": -0.14, "at_its_closest_bonds_before_and_after": {"adsorbate O (which had bonds to 1 C)": [-1.21, -1.29], "adsorbate O (which had bonds to 1 C and 1 H)": [-1.15, -1.11], "surface Hf (which had bonds to 6 O)": [2.69, 2.74], "adsorbate C (which had bonds to 1 H and 2 O)": [1.7, 1.63]}}, "dipole_of_the_free_adsorbate_debye": 1.55, "shift_of_the_vacuum_level_on_adsorption_eV": -0.23, "vibrations": {"about": "Harmonic and unscaled. The slab is fixed but for atoms bonded to the adsorbate (unless 6.5 or more times as heavy as their partner), so some modes are partly the slab's. The zero-point change is with all of it fixed. The adsorbed list has only modes with over 12% of their kinetic energy on the adsorbate. Modes against the surface are rough, and those under 100 cm⁻¹ aren't listed.", "free_per_cm": [3706, 3030, 1809, 1400, 1300, 1117, 1044, 693, 631], "adsorbed_per_cm": [3796, 3021, 1393, 1295, 1226, 1114, 1002, 806, 706, 620, 501, 455, 358, 336, 283, 223, 188, 166], "change_of_zero_point_energy_on_adsorption_eV": 0.08}, "other_relaxed_structures": [{"binding": "2 of its O are each bonded to 1 Hf of the surface; its C is bonded to 1 O of the surface.", "closest_bonds": ["adsorbate O (which had bonds to 1 C) to surface Hf (which had bonds to 6 O), 2.10 Å", "adsorbate O (which had bonds to 1 C and 1 H) to surface Hf (which had bonds to 6 O), 2.35 Å"], "energy_from_the_same_zero_eV": -1.59}, {"binding": "1 of its O is bonded to 1 Hf of the surface; its C is bonded to 1 O of the surface. It donates 1 hydrogen bond. Within the slab 1 Hf–O bond opened.", "closest_bonds": ["adsorbate O (which had bonds to 1 C) to surface Hf (which had bonds to 6 O), 1.98 Å", "adsorbate C (which had bonds to 1 H and 2 O) to surface O (which had bonds to 3 Hf), 1.48 Å"], "energy_from_the_same_zero_eV": -1.48}], "structure": {"about": "In Å, from the slab's nearest atom, with z along the outward normal.", "cell_ang": [[11.87, 0.0, 0.0], [-4.945, 11.033, 0.0], [0.0, 0.0, 26.0]], "adsorbate": ["O -1.22 1.34 1.20", "C 0.25 0.96 0.97", "O 0.99 2.00 0.62", "H -1.30 2.24 1.51", "H 0.58 0.50 1.91"], "nearest_atoms_of_the_slab": ["O 0.00 0.00 0.00", "Hf 1.37 2.86 -1.27", "Hf -1.86 0.80 -0.92", "O -2.94 2.69 -0.45", "O -0.65 2.34 -1.43", "O 3.43 2.51 -0.65", "O 1.85 0.92 -1.96", "O 0.27 4.67 -0.99", "Hf 0.94 -1.03 -1.58", "Hf -1.73 4.17 -1.24", "O -2.96 -1.13 -0.52", "O 2.71 -1.07 -0.47", "Hf 3.92 0.50 -1.17", "O -0.87 -0.23 -2.42"]}}, "orbital_levels_from_the_vacuum_eV": {"about": "A thin slab's edges differ from a thick crystal's, and may be those of either face. An empty level within 1.2 eV of the vacuum is left out.", "r²SCAN+rVV10": {"clean_slab_over_the_whole_zone": {"highest_filled": -6.84, "lowest_empty": -2.36}, "free_adsorbate": {"highest_filled": -7.23}, "clean_slab_on_the_mesh": {"highest_filled": -6.86, "lowest_empty": -2.3}, "with_the_adsorbate_on_the_mesh": {"highest_filled": -6.63, "lowest_empty": -2.09, "shares_of_those_on_the_adsorbate": [0.0, 0.0]}}, "HSE06": {"clean_slab_over_the_whole_zone": {"highest_filled": -7.52, "lowest_empty": -1.91}, "free_adsorbate": {"highest_filled": -8.21}, "with_the_adsorbate_on_the_mesh": {"highest_filled": -7.32, "lowest_empty": -1.64, "shares_of_those_on_the_adsorbate": [0.0, 0.01]}}}, "runs_below": "They are those on the slab with its adsorbate, and any that ran out of memory. The references' had like inputs, and are left out with their warnings. The first steps were stopped after six on purpose, which the DFT code can call a failure.", "run_times": ["search for poses with the learned potential PET-MAD-S 1.6.0 and D3 (113 atoms): 1,210 s on 16 vCPUs (AMD EPYC).", "r²SCAN+rVV10 first steps from several poses in the DFT code, 4 runs (113 atoms): 226 to 506 s each on 8 vCPUs (AMD EPYC).", "r²SCAN+rVV10 relaxation, 2 runs (113 atoms): 52 to 137 s each on 8 vCPUs (AMD EPYC).", "relaxations with a learned potential, and not DFT (113 atoms): 13 s on one shared H100.", "r²SCAN+rVV10 forces at displaced structures, for vibrations, in the DFT code (113 atoms): 1,735 s on 8 vCPUs (AMD EPYC).", "r²SCAN+rVV10 single point, 4 runs (113 atoms): 317 to 492 s each on 8 vCPUs (AMD EPYC, Intel Xeon).", "rev-vdW-DF2 and RPBE single points, 2 runs (113 atoms): 75 to 90 s each on 8 vCPUs (AMD EPYC).", "HSE06 single point, 2 runs (113 atoms): 16 s each on one H200.", "ωB97M-V single point, 2 runs (113 atoms): 37 s each on one H200."]}